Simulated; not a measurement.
{"formula": "Sr6Ca3Ir", "space_group": "Cmcm", "property": "Bader charges", "method": {"name": "r²SCAN, with Bader's analysis of the density", "program": "our DFT code", "known_error": "In our tests on over 100 crystals, our DFT code's and VASP's mean charges of an element differed by 0.01 e in the median, and by about 0.3 e at most, in perchlorates, where our DFT code's match a calculation with all the electrons."}, "notes": ["Sites are numbered by element in the order of the structure's list, and are given only where an element's atoms differ by 0.05 e or more.", "A Bader charge is not an oxidation state: in a salt it's usually smaller, and in an alloy it also counts how the atoms share the space.", "Our own script averages the atoms' charges, and gives any maximum of the density on a bond between two like atoms of a non-metal or metalloid to those atoms.", "Electrons between the atoms, as in an electride, count as an atom's unless the density has a maximum there.", "The values leave out spin–orbit coupling."], "values": {"mean_charges_e": {"Sr": 0.78, "Ca": -0.55, "Ir": -3.02}, "charges_of_unlike_sites_e": {"Sr1": 0.94, "Sr2": 1.09, "Sr3": 0.89, "Sr4": 0.44, "Ca1": 0.29, "Ca2": -0.98}, "mean_basin_volumes_Å3": {"Sr": 36.5, "Ca": 62.4, "Ir": 60.7}}, "structure": {"cell": {"a": 17.895, "b": 17.588, "c": 5.937}, "sites": [["Sr", "4c", 0, 0.0864, 0.25], ["Sr", "4c", 0, 0.7539, 0.25], ["Sr", "8g", 0.162, 0.2486, 0.25], ["Sr", "8g", 0.1644, 0.5816, 0.25], ["Ca", "4c", 0, 0.4096, 0.25], ["Ca", "8g", 0.1706, 0.922, 0.25], ["Ir", "4c", 0, 0.2535, 0.25]], "relaxed_in": "r²SCAN", "starting_structure": "a calculated one from the Alexandria database"}, "ground_state": {"method": "r²SCAN", "program": "our DFT code", "energy_above_hull_meV_per_atom": 49, "magnetic_order": "none"}, "run_times": {"this_property": ["Our DFT code, r²SCAN single point with Bader charges (20 atoms, 96 k-points): 30 s on 16 vCPUs (Intel Xeon)."]}}